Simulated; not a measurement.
{"formula": "LiSi2B", "space_group": "P4_2/nmc", "property": "Seebeck coefficient against doping and temperature", "of": {"carriers": "electrons"}, "method": {"name": "Boltzmann equation at a constant relaxation time, on r²SCAN's bands with spin–orbit coupling", "program": "The DFT code and BoltzTraP2 26.3.1", "known_error": "In our only tests with gaps over 1 eV in r²SCAN, on three oxides and TiCoSb, whose gaps reach 2.2 eV, it fell short of all 14 measured coefficients, typically by a third. Our checks add no k-points between the lines that a note describes, so a value can occasionally be off by several times what they show, above all where many bands cross near an edge, as in a supercell."}, "notes": ["Each mass is that of one parabolic band with as many electrons and the same conductivity or Seebeck coefficient.", "The values without an axis are for grains of all orientations side by side.", "While one sign of carrier conducts, the coefficient depends on how the relaxation time changes with energy, and not on its length. The second set of values has scattering in proportion to the density of states, which in doped crystals missed measurements by more, nearly always falling short, and sometimes had the wrong sign.", "Doping only moves the Fermi level in the static crystal's bands, which is crude at 10²¹ per cm³. Phonon drag and polarons are left out, and whether the crystal can be so doped or so heated isn't calculated.", "The remaining notes are on the crystal's structure and ground state.", "The gap in r²SCAN is typically 20 to 30% too narrow, by our tests."], "caution": "Some of these results are doubtful; see the notes after them.", "values": {"net_doping_per_cm3": [1e+18, 1e+19, 1e+20, 1e+21], "seebeck_coefficient_microvolt_per_K": {"300 K": [-615, -418, -231, -98], "600 K": [-725, -527, -332, -152], "900 K": [-768, -574, -376, -184]}, "seebeck_coefficient_with_scattering_by_density_of_states_microvolt_per_K": {"300 K": [-539, -342, -155, -51], "600 K": [-650, -452, -259, -105], "900 K": [-622, -515, -320, -142]}, "seebeck_coefficient_by_axis_microvolt_per_K": {"a": {"300 K": [-620, -423, -236, -98], "600 K": [-725, -527, -331, -147], "900 K": [-765, -569, -372, -178]}, "c": {"300 K": [-580, -382, -196, -100], "600 K": [-728, -531, -339, -190], "900 K": [-791, -609, -413, -231]}}, "conductivity_over_relaxation_time_1e18_per_ohm_m_s": {"300 K": [0.052, 0.52, 5.0, 42], "600 K": [0.043, 0.43, 4.2, 38], "900 K": [0.037, 0.37, 3.6, 34]}, "conductivity_over_relaxation_time_by_axis_1e18_per_ohm_m_s": {"a": {"300 K": [0.068, 0.68, 6.6, 58], "600 K": [0.057, 0.57, 5.6, 51], "900 K": [0.049, 0.49, 4.8, 44]}, "c": {"300 K": [0.02, 0.2, 1.8, 10], "600 K": [0.014, 0.14, 1.3, 12], "900 K": [0.013, 0.13, 1.3, 13]}}, "undoped_seebeck_coefficient_microvolt_per_K": {"900 K": null}, "undoped_seebeck_coefficient_with_scattering_by_density_of_states_microvolt_per_K": {"900 K": 690}, "undoped_seebeck_coefficient_by_axis_microvolt_per_K": {"a": {"900 K": null}, "c": {"900 K": 604}}, "undoped_conductivity_over_relaxation_time_1e18_per_ohm_m_s": {"900 K": 0.0034}, "undoped_conductivity_over_relaxation_time_by_axis_1e18_per_ohm_m_s": {"a": {"900 K": 0.0034}, "c": {"900 K": 0.0035}}, "undoped_carriers_of_each_sign_per_cm3": {"900 K": 3.5e+16}, "fermi_level_above_the_conduction_band_bottom_eV": {"300 K": [-0.12, -0.06, 0.01, 0.11], "600 K": [-0.3, -0.18, -0.06, 0.09], "900 K": [-0.51, -0.33, -0.15, 0.05]}, "conductivity_mass_in_electron_masses": {"300 K": [0.54, 0.55, 0.56, 0.67], "600 K": [0.66, 0.66, 0.67, 0.74], "900 K": [0.77, 0.77, 0.77, 0.84]}, "seebeck_mass_in_electron_masses": {"300 K": [2.6, 2.6, 2.7, 3.5], "600 K": [3.0, 3.0, 3.0, 3.1], "900 K": [2.9, 2.9, 2.9, 2.8]}, "highest_power_factor_over_relaxation_time_1e10_W_per_m_K2_s": {"300 K": 41, "600 K": 88, "900 K": 110}, "doping_at_that_power_factor_per_cm3": {"300 K": 8e+20, "600 K": 9e+20, "900 K": 1e+21}, "seebeck_coefficient_at_that_power_factor_microvolt_per_K": {"300 K": -108, "600 K": -160, "900 K": -184}, "gap_of_these_bands_eV": 1.3}, "structure": {"origin_choice": 2, "cell": {"a": 6.821, "c": 8.825}, "sites": [["Li", "8g", 0.25, 0.5037, 0.077], ["Si", "8g", 0.25, 0.0692, 0.3639], ["Si", "8g", 0.25, 0.5668, 0.6203], ["B", "8f", 0.5083, 0.4917, 0.25]], "relaxed_in": "r²SCAN", "starting_structure": "a calculated one from the Materials Project"}, "ground_state": {"method": "r²SCAN", "program": "dft", "energy_above_hull_meV_per_atom": 5, "magnetic_order": "none"}, "notes_on_the_results": {"notes": ["The bands have a gap of 1.30 eV, against a gap of 1.30 eV without spin–orbit coupling.", "Within 0.3 eV of their bottom, the conduction bands have minima at a point near k = (0.43, 0, 0.25) (8 valleys), at Γ (one valley, 0.12 eV higher), at a point near k = (0.35, 0.33, 0) (4 valleys, shared by 2 bands, 0.12 eV higher), at a point near k = (0.23, 0.23, 0) (4 valleys, 0.13 eV higher) and further off at other points. Here k is in the reciprocal axes of the conventional cell. Valleys with a barrier of under 15 meV between them count as one. Where two bands cross, the interpolation can make the crossing look like a valley.", "The sums count the calculated bands' states within 1.2 eV of the band edges, with BoltzTraP2's limit on the Fermi function's argument (fd._FD_XMAX) set to 60. For the second set, our script finds the mean squared velocity at each energy in bins of 0.005 meV, on up to eight randomly shifted k-meshes.", "BoltzTraP2 interpolated the bands from 651 k-points that symmetry leaves distinct, and misses further points near the edges by about 3 meV. The crystal's lattice planes lie up to 8.8 Å apart, so each k-point near a band edge was put on a line of 12 across the zone, at right angles to those planes. As a check, the sums were repeated with lines of half as many, and with a Fourier series that is smoother from one line to the next, each time with other random shifts. That changes the given tables of Seebeck coefficients and conductivities by 5% or less, with a coefficient's size taken as at least 86 μV/K and at most 500. Any that it changes by over 5%, or doesn't give, is null, as is an axis's coefficient wherever its conductivity is. So is any mass or power factor that rests on one, or itself changes by over 10%, or whose best doping isn't settled.", "At 900 K and light doping, the undoped crystal's own electrons and holes shrink the second set's values. Those values then hang on the gap.", "The undoped values hang on the gap, and the coefficient above all on the assumption that electrons and holes have the same relaxation time. At 900 K they hold only for a perfect crystal, since a real one's defects can outnumber so few carriers. At 300 and 600 K so few carriers cross the gap that they aren't given.", "The highest power factor is sought among the dopings of 10¹⁷ to 10²¹ per cm³ that give the coefficient the carriers' own sign, and leave the Fermi level within 0.5 eV of the gap. At 900 K it is still rising at one of those limits."]}, "run_times": {"this_property": ["r²SCAN+SOC single point with band energies, 4 runs (32 atoms, 36 k-points): from 20 s (bands at 18 k-points) to 70 s (bands at 222 k-points) on 16 vCPUs, summing to 3.1 min.", "r²SCAN+SOC single point with band energies (32 atoms, 36 k-points, bands at 212 k-points): 2.0 min on 16 vCPUs (Intel Xeon).", "BoltzTraP2, band interpolation and Boltzmann transport, 3 runs (32 atoms, 19 bands): from 37 s to 51 s (both of those: 651 irreducible k-points) on 4 vCPUs (AMD EPYC), summing to 2.2 min.", "BoltzTraP2, band interpolation and search for valleys (32 atoms, 19 bands, 445 irreducible k-points): 6 s on 4 vCPUs (AMD EPYC).", "Together these used 91 vCPU-minutes."]}}